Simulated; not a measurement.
{"formula": "Ba7Sr5W4N16", "space_group": "P2_1", "property": "refractive index and optical absorption", "method": {"name": "r²SCAN by independent particles, moved to HSE06's gap, without excitons, local fields, phonons or spin–orbit coupling", "program": "dft", "known_error": "In our tests on 54 crystals with direct gaps over 1.2 eV, it missed the refractive index measured below the gap by 3% on average, while Abbe numbers were about a quarter too high, and absorption near the edge was often only half the measured."}, "notes": ["If p, d or f levels of W form a band edge, spin–orbit coupling mixes them, which can brighten a weak or forbidden transition, though not one that parity forbids.", "The onsets share the error of HSE06's gap. In our tests on 150 semiconductors to which it gave 1 to 4 eV, HSE06 missed the measured gap by 0.3 eV on average, and was up to about 1 eV too narrow in ionic ones.", "Coordinates of k are in the reciprocal axes of the conventional cell.", "The remaining notes are on the crystal's structure and ground state.", "The gap in r²SCAN is typically 20 to 30% too narrow, by our tests."], "values": {"refractive_index_at_long_wavelengths": 2.26, "electronic_permittivity": 5.13, "refractive_index_at_589_nm": 2.37, "refractive_index_at_589_nm_by_polarisation": {"along a": 2.35, "along c": 2.39, "along b": 2.39}, "birefringence_at_long_wavelengths": 0.034, "birefringence_at_589_nm": 0.04, "abbe_number": 15, "onset_of_direct_absorption_at_1_per_μm_eV": 3.32, "onset_above_band_gap_eV": 0.1, "onset_of_direct_absorption_at_10_per_μm_eV": 3.66, "direct_absorption_at_589_nm_per_μm": 0, "efficiency_of_an_ideal_solar_cell_0.5_μm_thick_by_direct_absorption_percent": 2.1}, "structure": {"cell": {"a": 10.042, "b": 10.64, "c": 12.041, "beta": 90.08}, "sites": [["Ba", "2a", 0.0512, 0, 0.3788], ["Ba", "2a", 0.0548, 0.5012, 0.1168], ["Ba", "2a", 0.1226, 0.8024, 0.6438], ["Ba", "2a", 0.3744, 0.7421, 0.3523], ["Ba", "2a", 0.3775, 0.2435, 0.1469], ["Ba", "2a", 0.4382, 0.0446, 0.8839], ["Ba", "2a", 0.4436, 0.5432, 0.6164], ["Sr", "2a", 0.1275, 0.3063, 0.8625], ["Sr", "2a", 0.2167, 0.3944, 0.3947], ["Sr", "2a", 0.2163, 0.8961, 0.1047], ["Sr", "2a", 0.2831, 0.6484, 0.897], ["Sr", "2a", 0.2839, 0.149, 0.6054], ["W", "2a", 0.0426, 0.6759, 0.3811], ["W", "2a", 0.0472, 0.1745, 0.112], ["W", "2a", 0.4497, 0.3679, 0.8842], ["W", "2a", 0.4531, 0.8677, 0.6158], ["N", "2a", 0.0501, 0.5409, 0.8268], ["N", "2a", 0.0564, 0.0471, 0.6845], ["N", "2a", 0.0679, 0.7782, 0.9695], ["N", "2a", 0.0717, 0.2781, 0.5355], ["N", "2a", 0.1211, 0.7777, 0.2727], ["N", "2a", 0.1253, 0.273, 0.223], ["N", "2a", 0.174, 0.6126, 0.4772], ["N", "2a", 0.1785, 0.1152, 0.0145], ["N", "2a", 0.3218, 0.4316, 0.9824], ["N", "2a", 0.3245, 0.9313, 0.5181], ["N", "2a", 0.364, 0.2672, 0.7789], ["N", "2a", 0.3713, 0.7649, 0.7219], ["N", "2a", 0.4302, 0.2661, 0.4658], ["N", "2a", 0.4326, 0.765, 0.0357], ["N", "2a", 0.4482, 0.4955, 0.316], ["N", "2a", 0.4506, 0.9955, 0.1832]], "relaxed_in": "r²SCAN", "starting_structure": "a guess, made by putting other elements into another crystal's structure, and relaxing or resizing it with learned potentials"}, "ground_state": {"method": "r²SCAN", "program": "dft", "energy_above_hull_meV_per_atom": 0, "magnetic_order": "none"}, "notes_on_the_results": {"notes": ["Every transition is moved up by 0.66 eV, which makes the least direct gap 3.24 eV, as in HSE06. That is also its band gap, to within 0.02 eV.", "The transition across r²SCAN's least direct gap, at the zone-boundary point k = (0, 0, 0.5), is forbidden or nearly so: its Kane energy 2|p|²/m is under 0.01 eV. The first transition at that point whose mean Kane energy is 1 eV or more lies 1.13 eV higher.", "The polarisations' onsets lie close together: their spread, from where one reaches 1 per μm to where all do, is 0.07 eV.", "Up to 10 eV, the mean ε₂, smoothed by 0.1 eV, has peaks of 5.2 at 4.8 eV and 6.3 at 7.0 eV."]}, "run_times": {"this_property": ["HSE06 single point with band energies (64 atoms, 4 k-points, bands at 6 k-points): 1.8 min on 32 vCPUs (Intel Xeon).", "r²SCAN single point with independent-particle optics (64 atoms, 3×3×3 k-mesh, 661 bands, k·p interpolation between the k-points): 3.0 min on 16 vCPUs (AMD EPYC).", "r²SCAN single point with independent-particle optics (64 atoms, 3×3×3 k-mesh, 1 k-point for the optics, 274 empty bands): 4.3 min on 16 vCPUs (Intel Xeon).", "Together these used 2.9 vCPU-hours."]}}